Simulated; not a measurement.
{"formula": "Cu3TaTe4", "space_group": "P-43m", "property": "quasiparticle band gap", "method": {"name": "G₀W₀ from r²SCAN with the DFT code's correction for the incomplete basis, without phonons or spin–orbit coupling, but for the values that name the coupling", "program": "The DFT code, with the basis correction from", "known_error": "In our tests on 40 compounds of Cu, G₀W₀ from r²SCAN with the basis correction and the self-energy's diagonal alone missed 26 measured band gaps by 0.3 eV on average (by 14% in the median) and by 0.8 at worst, and was too wide in 6 and too narrow in 20. It lay from 0.19 eV below to 0.78 eV above the 14 measured optical gaps, which excitons can lower, and differed from them by 7% in the median. Spin–orbit coupling was included in those tests."}, "notes": ["For the gap with spin–orbit coupling, each band edge is moved as the coupling moves it in r²SCAN.", "Coordinates of k are in the reciprocal axes of the conventional cell."], "values": {"band_gap_eV": 1.88, "gap_type": "indirect", "valence_top_at": "R", "conduction_bottom_at": "X", "least_direct_gap_eV": 2.39, "least_direct_gap_at": "near k = (0.5, 0.5, 0.18)", "numerical_error_eV": 0.25, "quasiparticle_weight_at_valence_top": 0.74, "quasiparticle_weight_at_conduction_bottom": 0.75, "gap_between_the_same_states_in_r²SCAN_eV": 1.27, "gap_between_the_same_states_with_bare_exchange_eV": 7.7, "band_gap_with_spin_orbit_eV": 1.79, "least_direct_gap_with_spin_orbit_eV": 2.38}, "structure": {"cell": {"a": 5.903}, "sites": [["Cu", "3c", 0, 0.5, 0.5], ["Ta", "1b", 0.5, 0.5, 0.5], ["Te", "4e", 0.2409, 0.2409, 0.2409]], "relaxed_in": "r²SCAN+rVV10", "starting_structure": "a calculated one from the Materials Project"}, "ground_state": {"method": "r²SCAN+rVV10", "program": "dft", "energy_above_hull_meV_per_atom": 0, "band_gap_eV": 1.25, "band_gap_with_spin_orbit_eV": 1.16, "magnetic_order": "none"}, "notes_on_the_results": {"notes": ["G₀W₀ starts from r²SCAN without rVV10, whose gap on this structure is 1.27 eV.", "On 64 k-points, with the screening and the empty bands cut off at 100 eV, G₀W₀'s gap is an unconverged 1.79 eV between the final edge states. Extrapolating the mesh, from 32 and 64 points, changes that by 0.00 eV. The DFT code's own correction for the incomplete basis, taken from two further runs on that finer mesh, one without it and one with it and with the program's own choice of bands and screening cutoff, changes it by +0.09 eV. The numerical error is about ±0.25 eV, mostly from the basis. The basis's share of that error isn't measured for this crystal, but is taken as 40% of the correction, and at least 0.25 eV.", "The compact d levels of Cu converge very slowly with the basis in GW, so where they form a band edge, the gap rests on the DFT code's correction for that basis, and may be off by a few tenths of an eV.", "As is usual, this G₀W₀ takes only the self-energy's diagonal, and linearises the quasiparticle equation. The weights Z are from the runs without the basis correction.", "The DFT code gives the quasiparticle levels and their correction for the basis, and our own scripts extrapolate them in k-points and interpolate them onto a denser mesh of k-points."]}, "run_times": {"this_property": ["G₀W₀@r²SCAN quasiparticle energies with their ground state (8 atoms, 32 k-points, 534 bands, 100 eV screening cutoff): 24 s on 4 vCPUs (AMD EPYC).", "G₀W₀@r²SCAN quasiparticle energies with their ground state (8 atoms, 4×4×4 k-mesh, 534 bands, 100 eV screening cutoff): 20 s on 16 vCPUs (AMD EPYC).", "G₀W₀@r²SCAN quasiparticle energies without the basis correction, with their ground state (8 atoms, 4×4×4 k-mesh, 534 bands, 100 eV screening cutoff): 51 s on 4 vCPUs (Intel Xeon).", "G₀W₀@r²SCAN quasiparticle energies with the basis correction, with their ground state (8 atoms, 4×4×4 k-mesh, 350 bands, 100 eV screening cutoff): 46 s on 4 vCPUs (Intel Xeon).", "r²SCAN single point, 2 runs (8 atoms): 6 s (54 k-points) and 14 s (256 k-points) on 4 vCPUs.", "r²SCAN single point with band energies, 2 runs (8 atoms, 54 k-points): 12 s (bands at 19 k-points) and 19 s (bands at 29 k-points) on 4 vCPUs.", "r²SCAN+SOC single point with band energies (8 atoms, 54 k-points, with a search for the band edges over many further k-points): 10 s on 16 vCPUs (AMD EPYC).", "r²SCAN single point with band energies (8 atoms, 54 k-points, bands at 1 k-point): 7 s on 4 vCPUs (AMD EPYC).", "r²SCAN+rVV10 single point with band energies (8 atoms, 54 k-points, bands at 2 k-points): 7 s on 4 vCPUs (AMD EPYC).", "Together these used 20 vCPU-minutes."]}}